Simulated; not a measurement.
{"material": "I4₁/amd Sn(110) on I-4 Ni₃P(110)", "family": "joints between two conductors", "design": {"substrate": "Ni3P", "film": "Sn", "fit": 1}, "method": "One abrupt interface between two stoichiometric slabs in vacuum, at 0 K, with the film strained to the substrate. Each crystal was relaxed beforehand in r²SCAN+rVV10 in VASP. The learned potential PET-MAD ranked its faces and endings, and with D3 chose the arrangement, and but for a ferromagnet set the film's thinning and inner displacements and each slab's far face, which DFT holds as they are. r²SCAN+rVV10 in our DFT code (PAW, 480 eV, dipole correction) relaxed up to 6 Å on each side of the interface, and the same atoms of each slab alone, for up to three pairs of endings. The values are those of the pair with the highest work of separation less what its two cuts cost in the potential.", "check_against_measurements": {"summary": "The works were compared with published values for 30 pairs. The 6 pairs of solid elements, whose values rest on estimated surface energies, were 0.27 J/m² off (root mean square), but the 24 of a metal on a carbide, nitride or boride, mostly measured as liquid drops and then raised by 28% (the median by which the solid metals' calculated surface energies exceed their liquids' measured surface tensions), were 1.3 J/m² too high on average, and their differences hardly beat predicting none (1.15 against 1.26 J/m²). The work functions of 41 faces, nearly all of elements, were 0.31 eV off, and 0.11 eV too low on average. Works between other compounds, and the distance, are unchecked. About a fifth of the library was added after this comparison: most of its magnets, ordered alloys and semimetals, every crystal of over 24 atoms, and those with Pr, Nd or a noble gas.", "properties": {"work of separation": {"bar": "missed, with an error in a change of 1.18 J/m², against a bar of 0.45 and 1.44 for predicting no change", "least_change_taken_as_resolved": "1.45 J/m²"}, "contact potential": {"bar": "missed, with an error in a change of 0.41 eV, against a bar of 0.30 and 0.82 for predicting no change", "least_change_taken_as_resolved": "0.45 eV"}}}, "warnings": ["Nothing tests whether the two crystals would react, or whether this interface could be grown. Other faces, endings or oxygen contents can give very different values."], "caution": "Some of these results are doubtful; see the notes after them.", "substrate": {"formula": "Ni3P", "space_group": "I-4", "lattice_lengths_A": [8.844, 8.844, 4.317], "face": "(110)", "cells_in_the_ending": 1, "outer_planes_before_relaxing": "Ni₂, NiP at 0.4 Å, P at 1.0 Å, Ni at 1.3 Å", "bare_work_function_eV": 4.89}, "film": {"formula": "Sn", "space_group": "I4_1/amd", "lattice_lengths_A": [5.836, 5.836, 3.185], "face": "(110)", "cells_in_the_ending": 1, "outer_planes_before_relaxing": "Sn, Sn at 2.1 Å", "bare_work_function_eV": 4.56}, "fit": "8 cells of Sn(110) on 4 of Ni₃P(110), with [1-10] along [001], in 108.0 Å² and 176 atoms; the film is strained by +4.6% and −1.8% in the plane and −1.1% along its normal", "values": {"work_of_separation_J_per_m2": 2.06, "shortest_distance_across_A": 2.5, "contact_potential_eV": -0.33}, "standard_errors": {}, "definitions": {"work_of_separation_J_per_m2": "The energy to part the interface into two relaxed slabs, with the film still strained.", "shortest_distance_across_A": "The shortest distance between an atom of the substrate and one of the film.", "contact_potential_eV": "The film's work function less the substrate's, on the bare faces that join."}, "search": ["the learned potential PET-MAD, with D3's dispersion, relaxed 32 placings, and has a work of separation of 2.02 J/m² for this one", "Ni₃P ends, before relaxing and in one cell of its face, in Ni₂, NiP at 0.4 Å, P at 1.0 Å, Ni at 1.3 Å", "Sn ends, before relaxing and in one cell of its face, in Sn, Sn at 2.1 Å"], "other_endings": [], "bonding": "shortest distance across 2.50 Å (Sn–Ni, the film's atom first); contacts within 1.17 times their covalent radii and 0.7 Å of both atoms' shortest: Sn–Ni 26.9 per nm² at 2.50–3.07 Å, Sn–P 0.9 per nm² at 2.84 Å", "structure": {"cell_A": [[-8.634, 0.0, 0.0], [0.0, -12.508, 0.0], [0.0, 0.0, 38.4]], "symbols": "Ni Ni P Ni P Ni Ni Ni Ni Ni Ni P Ni P Ni Ni Ni Ni P Ni P Ni Ni Ni Ni Ni Ni P Ni P Ni Ni Ni Ni P Ni P Ni Ni Ni Ni Ni Ni P Ni P Ni Ni Ni Ni P Ni P Ni Ni Ni Ni Ni Ni P Ni P Ni Ni Ni Ni P Ni P Ni Ni Ni Ni Ni Ni P Ni P Ni Ni Ni Ni P Ni P Ni Ni Ni Ni Ni Ni P Ni P Ni Ni Ni Ni P Ni P Ni Ni Ni Ni Ni Ni P Ni P Ni Ni Ni Ni P Ni P Ni Ni Ni Ni Ni Ni P Ni P Ni Ni Sn Sn Sn Sn Sn Sn Sn Sn Sn Sn Sn Sn Sn Sn Sn Sn Sn Sn Sn Sn Sn Sn Sn Sn Sn Sn Sn Sn Sn Sn Sn Sn Sn Sn Sn Sn Sn Sn Sn Sn Sn Sn Sn Sn Sn Sn Sn Sn", "substrate_atoms": 128, "positions_from_the_learned_potential_A": [[-3.12, -0.89, 7.69], [-2.14, -3.3, 7.74], [-0.97, -1.52, 7.86], [-3.21, -5.59, 7.97], [-5.36, -5.05, 8.29], [-4.22, -3.22, 8.77], [-4.31, -0.67, 9.76], [-2.17, -1.93, 9.82], [-2.17, -4.32, 10.12], [-4.33, -5.55, 10.25], [-4.27, -2.91, 11.15], [-1.16, -1.03, 11.48], [-3.32, -0.63, 12.06], [-5.32, -4.61, 12.01], [-2.18, -2.8, 12.38], [-3.14, -5.21, 12.44], [-0.99, -1.03, 13.75], [-4.34, -3.42, 13.74], [-3.16, -1.62, 14.15], [-5.5, -5.58, 14.11], [-3.32, -5.18, 14.67], [-2.13, -3.32, 15.02], [-2.16, -0.66, 15.92], [-4.35, -1.9, 16.01], [-4.41, -4.26, 16.31], [-2.17, -5.56, 16.46], [-2.1, -2.85, 17.41], [-3.35, -0.98, 17.77], [-1.19, -0.53, 18.44], [-3.28, -4.61, 18.13], [-4.27, -2.78, 18.59], [-5.41, -5.19, 18.72], [-0.96, -7.14, 7.69], [-8.61, -9.55, 7.74], [-7.45, -7.77, 7.86], [-1.06, -11.85, 7.97], [-3.2, -11.31, 8.29], [-2.06, -9.47, 8.77], [-2.15, -6.92, 9.76], [-0.02, -8.18, 9.82], [-0.01, -10.58, 10.12], [-2.17, -11.8, 10.25], [-2.12, -9.17, 11.15], [-7.64, -7.29, 11.48], [-1.16, -6.89, 12.06], [-3.16, -10.87, 12.01], [-0.02, -9.05, 12.38], [-0.98, -11.46, 12.44], [-7.45, -7.29, 13.74], [-2.17, -9.68, 13.74], [-0.99, -7.88, 14.13], [-3.34, -11.84, 14.12], [-1.16, -11.45, 14.69], [-8.6, -9.58, 15.0], [-8.61, -6.9, 15.89], [-2.17, -8.16, 16.0], [-2.23, -10.52, 16.32], [-8.63, -11.83, 16.49], [-8.5, -9.1, 17.36], [-1.14, -7.21, 17.72], [-7.64, -6.8, 18.38], [-1.06, -10.87, 18.14], [-2.04, -9.0, 18.56], [-3.2, -11.4, 18.65], [-7.44, -0.89, 7.69], [-6.45, -3.3, 7.74], [-5.29, -1.52, 7.86], [-7.53, -5.59, 7.97], [-1.04, -5.05, 8.29], [-8.54, -3.22, 8.77], [-8.63, -0.67, 9.76], [-6.49, -1.93, 9.82], [-6.49, -4.32, 10.12], [-0.01, -5.55, 10.25], [-8.59, -2.91, 11.15], [-5.48, -1.03, 11.48], [-7.63, -0.63, 12.06], [-1.0, -4.61, 12.01], [-6.5, -2.8, 12.38], [-7.45, -5.21, 12.44], [-5.31, -1.03, 13.75], [-0.01, -3.42, 13.75], [-7.47, -1.62, 14.16], [-1.17, -5.58, 14.11], [-7.64, -5.18, 14.69], [-6.44, -3.31, 15.03], [-6.48, -0.65, 15.94], [-0.02, -1.9, 16.04], [-0.08, -4.26, 16.33], [-6.48, -5.53, 16.49], [-6.43, -2.85, 17.43], [-7.66, -0.98, 17.82], [-5.5, -0.51, 18.46], [-7.59, -4.61, 18.19], [-8.59, -2.77, 18.63], [-1.1, -5.15, 18.63], [-5.28, -7.14, 7.69], [-4.3, -9.55, 7.74], [-3.13, -7.77, 7.86], [-5.37, -11.85, 7.97], [-7.52, -11.31, 8.29], [-6.38, -9.47, 8.77], [-6.47, -6.92, 9.76], [-4.33, -8.18, 9.82], [-4.33, -10.58, 10.12], [-6.49, -11.8, 10.25], [-6.43, -9.17, 11.15], [-3.32, -7.29, 11.48], [-5.48, -6.89, 12.06], [-7.48, -10.87, 12.01], [-4.34, -9.05, 12.38], [-5.3, -11.46, 12.44], [-3.13, -7.29, 13.74], [-6.49, -9.68, 13.74], [-5.3, -7.88, 14.14], [-7.65, -11.85, 14.12], [-5.48, -11.45, 14.69], [-4.28, -9.58, 15.01], [-4.29, -6.9, 15.89], [-6.48, -8.14, 16.01], [-6.54, -10.51, 16.32], [-4.33, -11.82, 16.49], [-4.24, -9.08, 17.37], [-5.45, -7.21, 17.72], [-3.28, -6.78, 18.44], [-5.39, -10.83, 18.15], [-6.32, -8.96, 18.76], [-7.51, -11.38, 18.67], [-8.4, -12.45, 30.71], [-1.94, -11.7, 28.79], [-8.41, -10.9, 26.68], [-2.0, -1.13, 24.67], [-0.0, -12.41, 22.66], [-2.31, -12.38, 20.84], [-4.08, -1.5, 30.71], [-6.25, -0.76, 28.79], [-4.1, -12.46, 26.68], [-6.38, -2.65, 24.65], [-4.27, -1.41, 22.68], [-6.31, -12.25, 20.83], [-8.4, -3.07, 30.71], [-1.94, -2.32, 28.79], [-8.41, -1.52, 26.68], [-2.01, -4.21, 24.57], [-8.34, -2.98, 22.33], [-2.0, -2.87, 20.17], [-4.08, -4.63, 30.71], [-6.25, -3.89, 28.79], [-4.1, -3.08, 26.68], [-6.24, -5.7, 24.59], [-4.09, -4.4, 22.38], [-6.18, -2.96, 20.2], [-8.4, -6.19, 30.71], [-1.94, -5.45, 28.79], [-8.41, -4.65, 26.68], [-1.93, -7.32, 24.64], [-8.51, -6.05, 22.61], [-2.22, -6.15, 20.75], [-4.08, -7.76, 30.71], [-6.25, -7.01, 28.79], [-4.1, -6.21, 26.68], [-6.33, -8.93, 24.66], [-4.31, -7.54, 22.79], [-6.31, -6.73, 20.64], [-8.4, -9.32, 30.71], [-1.94, -8.58, 28.79], [-8.41, -7.77, 26.68], [-2.14, -10.55, 24.68], [-0.04, -9.26, 22.94], [-8.49, -9.14, 20.04], [-4.08, -10.88, 30.71], [-6.25, -10.14, 28.79], [-4.1, -9.34, 26.68], [-6.36, -12.07, 24.7], [-4.4, -10.71, 22.64], [-4.01, -9.08, 20.08]], "relaxed_positions_A": [[-3.12, -0.89, 7.69], [-2.14, -3.3, 7.74], [-0.97, -1.52, 7.86], [-3.21, -5.59, 7.97], [-5.36, -5.05, 8.29], [-4.22, -3.22, 8.77], [-4.31, -0.67, 9.76], [-2.17, -1.93, 9.82], [-2.17, -4.32, 10.12], [-4.33, -5.55, 10.25], [-4.27, -2.91, 11.15], [-1.16, -1.03, 11.48], [-3.32, -0.63, 12.06], [-5.32, -4.61, 12.01], [-2.18, -2.8, 12.38], [-3.14, -5.21, 12.44], [-0.98, -1.03, 13.76], [-4.33, -3.43, 13.75], [-3.16, -1.62, 14.16], [-5.49, -5.59, 14.12], [-3.3, -5.18, 14.68], [-2.11, -3.31, 15.04], [-2.15, -0.67, 15.94], [-4.34, -1.91, 16.04], [-4.4, -4.27, 16.32], [-2.17, -5.55, 16.49], [-2.09, -2.84, 17.43], [-3.33, -0.98, 17.79], [-1.18, -0.54, 18.48], [-3.27, -4.61, 18.15], [-4.27, -2.78, 18.61], [-5.41, -5.2, 18.77], [-0.96, -7.14, 7.69], [-8.61, -9.55, 7.74], [-7.45, -7.77, 7.86], [-1.06, -11.85, 7.97], [-3.2, -11.31, 8.29], [-2.06, -9.47, 8.77], [-2.15, -6.92, 9.76], [-0.02, -8.18, 9.82], [-0.01, -10.58, 10.12], [-2.17, -11.8, 10.25], [-2.12, -9.17, 11.15], [-7.64, -7.29, 11.48], [-1.16, -6.89, 12.06], [-3.16, -10.87, 12.01], [-0.02, -9.05, 12.38], [-0.98, -11.46, 12.44], [-7.45, -7.29, 13.75], [-2.16, -9.69, 13.75], [-0.99, -7.88, 14.15], [-3.32, -11.85, 14.13], [-1.14, -11.45, 14.7], [-8.58, -9.58, 15.01], [-8.61, -6.91, 15.9], [-2.16, -8.16, 16.02], [-2.22, -10.53, 16.33], [-8.62, -11.83, 16.51], [-8.52, -9.11, 17.35], [-1.13, -7.21, 17.75], [-7.64, -6.81, 18.39], [-1.04, -10.88, 18.16], [-2.05, -9.03, 18.55], [-3.21, -11.42, 18.69], [-7.44, -0.89, 7.69], [-6.45, -3.3, 7.74], [-5.29, -1.52, 7.86], [-7.53, -5.59, 7.97], [-1.04, -5.05, 8.29], [-8.54, -3.22, 8.77], [-8.63, -0.67, 9.76], [-6.49, -1.93, 9.82], [-6.49, -4.32, 10.12], [-0.01, -5.55, 10.25], [-8.59, -2.91, 11.15], [-5.48, -1.03, 11.48], [-7.63, -0.63, 12.06], [-1.0, -4.61, 12.01], [-6.5, -2.8, 12.38], [-7.45, -5.21, 12.44], [-5.31, -1.03, 13.76], [-0.01, -3.43, 13.76], [-7.47, -1.62, 14.17], [-1.16, -5.59, 14.12], [-7.62, -5.18, 14.7], [-6.43, -3.31, 15.05], [-6.47, -0.66, 15.95], [-0.02, -1.9, 16.05], [-0.06, -4.27, 16.35], [-6.47, -5.53, 16.52], [-6.42, -2.85, 17.43], [-7.64, -0.99, 17.83], [-5.48, -0.51, 18.46], [-7.57, -4.62, 18.22], [-8.58, -2.78, 18.64], [-1.09, -5.14, 18.66], [-5.28, -7.14, 7.69], [-4.3, -9.55, 7.74], [-3.13, -7.77, 7.86], [-5.37, -11.85, 7.97], [-7.52, -11.31, 8.29], [-6.38, -9.47, 8.77], [-6.47, -6.92, 9.76], [-4.33, -8.18, 9.82], [-4.33, -10.58, 10.12], [-6.49, -11.8, 10.25], [-6.43, -9.17, 11.15], [-3.32, -7.29, 11.48], [-5.48, -6.89, 12.06], [-7.48, -10.87, 12.01], [-4.34, -9.05, 12.38], [-5.3, -11.46, 12.44], [-3.13, -7.29, 13.75], [-6.48, -9.69, 13.75], [-5.31, -7.88, 14.15], [-7.64, -11.85, 14.13], [-5.46, -11.45, 14.7], [-4.27, -9.58, 15.02], [-4.29, -6.9, 15.9], [-6.48, -8.15, 16.03], [-6.53, -10.52, 16.33], [-4.31, -11.81, 16.51], [-4.23, -9.07, 17.38], [-5.43, -7.2, 17.74], [-3.27, -6.78, 18.46], [-5.37, -10.83, 18.16], [-6.34, -8.97, 18.72], [-7.5, -11.39, 18.7], [-8.5, -12.5, 30.81], [-2.04, -11.75, 28.89], [-8.51, -10.95, 26.78], [-2.06, -0.94, 24.78], [0.0, -12.54, 22.74], [-2.3, -12.39, 20.88], [-4.18, -1.55, 30.81], [-6.35, -0.81, 28.89], [-4.2, -12.51, 26.78], [-6.42, -2.43, 24.75], [-4.23, -1.54, 22.76], [-6.35, -12.31, 20.85], [-8.5, -3.11, 30.81], [-2.04, -2.37, 28.89], [-8.51, -1.57, 26.78], [-2.06, -4.01, 24.64], [-8.37, -3.11, 22.5], [-1.97, -2.85, 20.19], [-4.18, -4.68, 30.81], [-6.35, -3.94, 28.89], [-4.2, -3.13, 26.78], [-6.31, -5.5, 24.68], [-4.17, -4.52, 22.52], [-6.23, -2.92, 20.22], [-8.5, -6.24, 30.81], [-2.04, -5.5, 28.89], [-8.51, -4.7, 26.78], [-2.0, -7.14, 24.77], [-8.52, -6.22, 22.69], [-2.25, -6.09, 20.8], [-4.18, -7.8, 30.81], [-6.35, -7.06, 28.89], [-4.2, -6.26, 26.78], [-6.37, -8.7, 24.79], [-4.29, -7.72, 22.83], [-6.32, -6.79, 20.67], [-8.5, -9.37, 30.81], [-2.04, -8.63, 28.89], [-8.51, -7.82, 26.78], [-2.16, -10.31, 24.76], [0.03, -9.42, 22.97], [-8.48, -9.12, 20.04], [-4.18, -10.93, 30.81], [-6.35, -10.19, 28.89], [-4.2, -9.39, 26.78], [-6.41, -11.83, 24.81], [-4.41, -10.87, 22.64], [-4.02, -9.03, 20.08]], "largest_force_eV_per_A": 0.03}, "notes_on_the_results": {"warnings": ["The interface has rearranged, moving an atom of Sn in Sn by 2.7 Å. The work includes that, and another search could end elsewhere."]}, "run_times": ["structure search with the learned potential PET-MAD and D3 (176 atoms): 252 s on 16 vCPUs (Intel Xeon).", "r²SCAN+rVV10 relaxation of a slab in our DFT code, 3 runs (48 to 176 atoms): 128 to 678 s each on 16 vCPUs (AMD EPYC).", "r²SCAN+rVV10 single point of a slab in our DFT code (176 atoms): 387 s on 60 vCPUs (AMD EPYC).", "r²SCAN+rVV10 single point of a slab in our DFT code, 2 runs (48 to 128 atoms): 61 to 278 s each on 16 vCPUs (AMD EPYC, Intel Xeon)."]}